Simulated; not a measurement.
{"series": "XPS lines: the passivants of one O vacancy (at O224, a vacancy of O) in a stack of Si₄O₅N₂ on Si(001), by the passivant", "what_changes": "the passivant. The atom with the hole differs too, as each member says", "about": "These values are gathered from the members' own records, and the series may have further members that aren't given here. A pair of members is compared in the methods that have both. The methods disagree on it if two put it in opposite orders, each by more than any stated margin, and it's otherwise too close to tell if one is within that margin. Signs are counted likewise. A percentage is null where the mean size is within the margin. Agreement between methods doesn't show that they're right.", "quantities": [{"quantity": "the added atom's F 1s binding energy from the valence edge of Si, in eV, with the defect in charge 0", "methods_and_checks": ["XPS binding energies by ΔSCF in VASP 6.6.1, with plane waves to 420 eV and PAW potentials, in the screened hybrid HSE06, the meta-GGA r²SCAN and the GGA PBEsol, each self-consistent. A binding energy is the total energy with one core electron taken from one atom, less the ground state's, with the atoms held. The valence electrons relax about the hole. The hole is spherical and has no spin, and the other core electrons are frozen, so there are no multiplets, spin–orbit splittings, satellites or widths. The structures were relaxed beforehand in our DFT code's HSE06. The runs have the one k-point (¼, ¼, ¼). The electron leaves the cell, and the hole's periodic images are removed by this study's own solution of Komsa and Pasquarello's model, with the layers' calculated optical permittivities. That leaves a lone hole at its nearest interface, with the thick layer on each side going on for ever, and with any layer of under 8.5 Å between them as it is. No layer has free carriers. The defect has the lowest form that a search found near its site, from starts that were built by rule or proposed by learned potentials. It's named as it was built, and its bonds show what it became. Only a few of the added and near atoms have a hole. Most near ones were picked for a bond to an added atom or for the largest change of their potential in our DFT code, so they aren't typical. Each charge has the spin that a search for lower electronic states found in our DFT code, and keeps it with the hole. Of the charges that stayed at the defect, those given are up to three that HSE06 has lowest as the Fermi level crosses the gap of Si, with the one at its top, and the neutral one of a bare O vacancy. None under −4 was tried, and those over +4 only for some impurities and added protons. The defect's own images are removed by that model too, with static permittivities, and its cell is lined up with the clean stack at the far atoms. Each binding energy is calculated as a difference from the same line in a gas, and put on an absolute scale by the measured F 1s at 694.23 eV in HF (as given in Huang, J. Chem. Theory Comput., 20, 7990, 2024). A shift uses no measured value. The valence edge of Si is its bulk's, at the layer's middle in the clean stack, in each functional's own bands, and a crystal's includes spin–orbit coupling. Its distance from this cell's last filled level is our DFT code's, with r²SCAN's for PBEsol. A measurement from the Fermi level is higher by that level's height over the edge. Against measurements, this study's HSE06 values (r²SCAN's at metals) were off on average by 0.32 eV (28.4%) in 55 shifts of atoms at interfaces or defects (with the right sign in 50 of the 51 of 0.3 eV or more), 0.33 eV (12.1%) in 16 shifts between layers (with the right sign in 16 of the 16 of 0.3 eV or more) and 0.42 eV (42% of a typical shift of 1 eV) in 38 lines counted from another element's or from a metal's Fermi level. Our marks are 25% with nine right signs in ten for each of the first two groups, and 0.5 eV for the third. By those, the first misses. Without GeO₂'s values, whose miss led us to change Ge's PAW file, the first group was 0.29 eV (26.6%) off, and the first misses. 49 more measured values have no calculated one. A measured peak's assignment to a bonding is itself often inferred, and some were measured on another shell, as Ga's and Ge's 3d. As a test of the frozen core, HSE06's shifts between gas molecules were set against all-electron ΔSCF in PySCF: F 1s was, on average over 9 shifts, 0.05 eV (3%) off, mostly too large. Each value is one atom's, in one small model, and atoms of one bonding differ by a few tenths of an eV in a glass. The core is frozen but for the hole."], "members": [{"member": "a vacancy of O, with 2 F (built at O224), 1.5 Å into the amorphous Si₄O₅N₂ from interface 1: F238, added, with bonds to one Si", "HSE06": 685.69, "r²SCAN": 686.06, "PBEsol": 686.14}, {"member": "a vacancy of O, with F (built at O224), 2.1 Å into the amorphous Si₄O₅N₂ from interface 1: F237, added, with bonds to one Si", "HSE06": 685.93, "r²SCAN": 686.3, "PBEsol": 686.35}], "agreement": {"margin": 0.1, "all methods": {"on_each_member's_sign": {"agree": 2, "disagree": 0}, "on_each_pair's_order": {"agree": 1, "disagree": 0}}, "r²SCAN against HSE06": {"on_each_member's_sign": {"agree": 2, "disagree": 0}, "on_each_pair's_order": {"agree": 1, "disagree": 0}, "mean_difference": 0.37, "mean_absolute_difference_as_percent_of_the_mean_size": 0.1, "mean_absolute_difference_in_changes_between_members_as_percent_of_their_mean_size": 0.0}, "PBEsol against HSE06": {"on_each_member's_sign": {"agree": 2, "disagree": 0}, "on_each_pair's_order": {"agree": 1, "disagree": 0}, "mean_difference": 0.435, "mean_absolute_difference_as_percent_of_the_mean_size": 0.1, "mean_absolute_difference_in_changes_between_members_as_percent_of_their_mean_size": 12.5}}}, {"quantity": "the change that the defect makes in an atom's O 1s binding energy, in eV, with the defect in charge 0"}, {"quantity": "the change that the defect makes in an atom's Si 2p binding energy, in eV, with the defect in charge 0"}, {"quantity": "the change that the defect makes in an atom's O 1s binding energy, in eV, with the defect in charge +1"}, {"quantity": "the change that the defect makes in an atom's Si 2p binding energy, in eV, with the defect in charge +1"}, {"quantity": "the change that the defect makes in an atom's O 1s binding energy, in eV, with the defect in charge −1"}, {"quantity": "the change that the defect makes in an atom's Si 2p binding energy, in eV, with the defect in charge −1"}]}